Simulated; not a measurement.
{"fragment": "SiBr3CH3", "formula": "SiCH3Br3", "face": "hexagonal MoSi₂(10-11)", "about": "Part of a network of reactions for the thermal atomic layer deposition of MoSi2 on itself. The slab was cut from the crystal at rev-vdW-DF2's lattice (a = 4.612, c = 6.600 Å), and is 6.8 Å thick, with its lowest 45% of atoms held and Si outermost. In rev-vdW-DF2 it had the lowest surface energy, by only 0.7%, of 24 endings of 6 low-index faces that aren't polar, each in its smallest cell, at chemical potentials midway between those of the film's equilibria with its two neighbouring solids. In rev-vdW-DF2's tests of this slab with Cl, CO and an adatom, a finer k-mesh than the energies' moved an energy of adsorption by up to 0.02 eV (1.5%), a wider cell (where the site was the same) by 0.02 eV (1.3%), and more held layers by 0.03 eV (2.0%), where the percentages are of those energies' mean size. The solid MoSi2 of a cycle's reactions is the usual form, against which this one's static energy is +0.028 eV an atom in rev-vdW-DF2. The film is taken to be this form of the crystal, though it may grow in another, or be amorphous.", "method": "Plane-wave PAW DFT. rev-vdW-DF2 made the structures and vibrations, from starts that learned potentials proposed, and r²SCAN+rVV10, optB88-vdW and RPBE are single points on those structures. optB88-vdW is close kin to rev-vdW-DF2, so their agreement shows little, and RPBE has no dispersion, so it binds large fragments too weakly. A star marks what is adsorbed. Each fragment is alone in its cell on a clean face, where a film that grows is crowded and rough. Energies are electronic, with no zero-point energy unless they say so. The slab is Mo18Si42, with its lowest 27 atoms held, in a cell of 1.07 nm² by 25 Å, with a dipole correction. Its k-mesh is 2×2 shifted for structures and 3×3 for energies, which are extrapolated from a Gaussian smearing of 0.2 eV. Each energy had a search for lower electronic states. rev-vdW-DF2's also tested for a magnet, and the other methods have spin only where it found one. Free molecules and solids were relaxed in rev-vdW-DF2 too, in cells and meshes of their own, and each method has one cutoff for them and the slab. Atoms count as bonded within 1.22 times the sum of their covalent radii plus 0.1 Å, and hollows of different stacking aren't told apart. Wavenumbers are with the slab held still, so by the reduced mass the stretch of a bond to one of its atoms is too low, by up to about half where that atom is much the lighter.", "search": "The learned potential PET-MAD relaxed 112 starts, which were made by bringing the free molecule down onto the face, so a form that lies behind a barrier isn't among them. It then tried 96 changes to the lowest. Another learned potential relaxed 144 more starts. DFT relaxed 5 of the proposed structures.", "known_errors": ["Against 9 binding energies of H, O and small molecules on Ru, Rh and Ir, derived from measurements, the mean absolute error was 0.33 eV (29% of the mean size) in rev-vdW-DF2, 0.49 (43%) in r²SCAN+rVV10, 0.33 (29%) in optB88-vdW and 0.29 (25%) in RPBE. In rev-vdW-DF2, all of them were too strong. RPBE's error is mostly that of NH₃ and two alkanes, which it binds too weakly or not at all. In rev-vdW-DF2, 7 differences between them of over 0.2 eV (0.61 on average) were 25% off, and 100% had the right sign. So rev-vdW-DF2 missed our pass mark (0.2 eV and 25%, with differences under 50% off and 85% right in sign). Trends between faces are barely tested. No measured case had a halogen, a precursor or a large ligand, or was on Mo or a compound.", "A random 75 early fragments were searched again, about three times as hard and from another seed. In rev-vdW-DF2 that found a state over 0.1 eV lower (3% of a mean formation energy) in 6 of them, by at most 0.8 eV. The larger ones among them had had about 50 to 65 starts on PET-MAD, where later ones have 112."], "adsorption_energy_eV": {"reaction": "SiBr3CH3(g) → SiBr3CH3*", "rev-vdW-DF2": -0.56, "r²SCAN+rVV10": -0.57, "optB88-vdW": -0.67, "RPBE": 0.23, "range": "0.90 eV, 177% of their mean size (0.11 eV without RPBE)", "signs": "differ, but only by RPBE's"}, "formation_energy_eV": {"reaction": "CH4(g) + SiH4(g) + 3 HBr(g) → SiBr3CH3* + 4 H2(g)", "rev-vdW-DF2": -2.8, "r²SCAN+rVV10": -2.92, "optB88-vdW": -2.99, "RPBE": -1.63, "range": "1.36 eV, 53% of their mean size (0.19 eV without RPBE)", "signs": "agree"}, "desorption": {"about": "Whole, by detailed balance with an ideal gas, assuming that every collision sticks with no barrier, on 15 sites a nm². It may react sooner. The adsorbate's atoms vibrate harmonically on a rigid slab, with imaginary modes and those under 50 cm⁻¹ raised to that, which understates the entropy of what is loosely bound.", "°C": [200, 300, 400], "rev-vdW-DF2_zero_point_change_on_adsorbing_eV": 0.01, "free_energy_of_adsorption_at_10_Pa_eV": {"rev-vdW-DF2": [0.74, 1.0, 1.25], "r²SCAN+rVV10": [0.73, 0.99, 1.25], "optB88-vdW": [0.63, 0.88, 1.14]}, "log10_rate_constant_per_s": {"rev-vdW-DF2": [11.6, 12.4, 13.0], "r²SCAN+rVV10": [11.5, 12.4, 12.9], "optB88-vdW": [10.4, 11.4, 12.1], "range": [1.2, 1.0, 0.9]}, "unbound_at_this_structure_or_too_weakly_bound_for_a_rate_in": ["RPBE"]}, "in_rev-vdW-DF2": {"bonded": "no bond to the slab", "bonds_to_the_slab_Å": "none, and the nearest contact is 3.27 Å", "own_bonds_Å": {"C1–H2": 1.1, "C1–H3": 1.1, "C1–H4": 1.1, "C1–Si5": 1.85, "Si5–Br6": 2.22, "Si5–Br7": 2.23, "Si5–Br8": 2.24}, "bader_charge_e": -0.02, "bader_charges_e": {"C1": -0.75, "H2": 0.04, "H3": 0.05, "H4": 0.04, "Si5": 2.56, "Br6": -0.65, "Br7": -0.66, "Br8": -0.65}, "work_function_eV": {"clean": 5.07, "with_it": 4.91}, "largest_move_of_a_slab_atom_Å": 0.01, "wavenumbers_cm-1": "8 12 22 23 30 32 97 99 146 167 174 184 298 421 446 719 786 790 1236 1387 1390 2934 3020 3035", "poses_and_their_eV_above_it_on_the_structures_mesh": [["no bond to the slab", 0.0], ["no bond to the slab", 0.03], ["no bond to the slab", 0.05]], "structure_Å": "C1 0.00 0.00 3.39; H2 0.26 0.98 3.81; H3 -0.19 0.10 2.31; H4 -0.91 -0.37 3.88; Si5 1.39 -1.19 3.67; Br6 1.80 -1.47 5.83; Br7 0.92 -3.18 2.77; Br8 3.27 -0.42 2.71"}, "run_times": ["a search for a fragment's poses with the learned potential PET-MAD (68 atoms): 447 s on 16 vCPUs (AMD EPYC).", "relaxations with a learned potential, and not DFT (68 atoms): 28 s on one shared H100.", "rev-vdW-DF2 relaxation of a slab, 6 runs (60 to 68 atoms): 35 to 302 s each on 16 vCPUs (AMD EPYC, Intel Xeon).", "rev-vdW-DF2 single point on a slab, with a search for lower electronic states, 3 runs (60 to 68 atoms): 21 to 681 s each on 16 vCPUs (AMD EPYC, Intel Xeon).", "r²SCAN+rVV10 single point on a slab, with a search for lower electronic states, 2 runs (60 to 68 atoms): 94 to 193 s each on 16 vCPUs (Intel Xeon).", "optB88-vdW single point on a slab, with a search for lower electronic states, 2 runs (60 to 68 atoms): 32 to 38 s each on 16 vCPUs (AMD EPYC, Intel Xeon).", "RPBE single point on a slab, with a search for lower electronic states, 2 runs (60 to 68 atoms): 25 to 33 s each on 16 vCPUs (AMD EPYC, Intel Xeon).", "rev-vdW-DF2 force constants of an adsorbate by finite differences in the DFT code, 2 runs (68 atoms): 247 to 372 s each on 16 vCPUs (AMD EPYC)."]}